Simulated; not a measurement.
{"formula": "K2Pb2TeSe2", "space_group": "C2/m", "property": "relaxed structure and formation energy", "method": {"name": "r²SCAN+rVV10", "program": "dft"}, "notes": ["A learned potential took the relaxation's first steps, and DFT finished it. No distortion of lower symmetry was looked for, except any that an order of spins or orbitals brings, so the crystal may be unstable against one.", "The values with spin–orbit coupling rest on a further run, with no atom moved. All the others leave it out. In our tests on four compounds of Pb, formation energies lay 0.12 eV per atom below measured enthalpies on average without the coupling, and 0.03 below with it.", "The hull is built from a list of measured and predicted phases of these elements, in the same method. Most of those were relaxed by a learned potential and then loosely by DFT, which in a few left the potential's cell as it was.", "Without spin–orbit coupling, which lowers free atoms of Tl, Pb, Bi and Po, the cohesive energy is too high.", "The formation energy is relative to bcc K, fcc Pb, trigonal Te and trigonal Se.", "Without spin–orbit coupling, the gap in r²SCAN+rVV10 of a compound of Pb, Bi or Po can be far wider than the real one, as it is in PbTe and Bi₂Te₃.", "With spin–orbit coupling a gap in r²SCAN+rVV10 is usually too narrow, so it needn't be nearer the real one than the gap without."], "values": {"formation_energy_eV_per_atom": -0.797, "energy_above_hull_meV_per_atom": 127, "cohesive_energy_eV_per_atom": 3.08, "band_gap_eV": 1.0, "gap_is_direct": false, "least_direct_gap_eV": 1.1, "density_g_per_cm3": 4.91, "volume_Å3_per_atom": 37.58, "magnetic_order": "none", "formation_energy_with_spin_orbit_eV_per_atom": -0.755, "band_gap_with_spin_orbit_eV": 0.63, "least_direct_gap_with_spin_orbit_eV": 0.72, "dimensions_of_bonding": 3, "is_polar": false, "nearest_neighbours_Å": {"Pb–Se": 2.78, "Pb–Te": 3.14, "K–Te": 3.41}, "neighbours": {"K": "2 Te at 3.41 Å, 4 Se (2 at 3.51 and 2 at 3.54 Å) and 1 K at 3.54 Å [distorted KTe₂Se₄ trigonal prism]", "Pb": "3 Se (1 at 2.78 and 2 at 3.05 Å) and 1 Te at 3.14 Å [PbSe₃Te, with angles of 92, 93, 96 and 132°]", "Te": "2 Pb at 3.14 Å and 4 K at 3.41 Å", "Se": "3 Pb (1 at 2.78 and 2 at 3.05 Å) and 4 K (2 at 3.51 and 2 at 3.54 Å)"}, "shortest_distances_of_other_pairs_Å": {"K–Pb": 3.84}, "lowest_mixture_of_other_formulas": [{"formula": "K2Pb2Se3", "space_group": "Fdd2", "share_of_atoms": 0.667, "formation_energy_eV_per_atom": -0.986, "structure_is_from": "our own calculations"}, {"formula": "K6PbTe4", "space_group": "P6_3mc", "share_of_atoms": 0.175, "formation_energy_eV_per_atom": -1.085, "structure_is_by_analogy": true}, {"formula": "PbTe", "space_group": "Fm-3m", "share_of_atoms": 0.159, "formation_energy_eV_per_atom": -0.489, "structure_is_from": "the Materials Project"}], "energy_above_that_mixture_meV_per_atom": 127}, "structure": {"cell": {"a": 14.809, "b": 4.554, "c": 8.471, "beta": 112.94}, "sites": [["K", "4i", 0.4703, 0, 0.2763], ["Pb", "4i", 0.2129, 0, 0.285], ["Te", "2a", 0, 0, 0], ["Se", "4i", 0.1446, 0, 0.5474]], "relaxed_in": "r²SCAN+rVV10", "before_relaxation": {"source": "a calculated one from the Alexandria database", "space_group": "C2/m", "cell": {"a": 15.247, "b": 4.645, "c": 8.745, "beta": 114.87}, "sites": [["K", "4i", 0.4698, 0, 0.2681], ["Pb", "4i", 0.21, 0, 0.2957], ["Te", "2a", 0, 0, 0], ["Se", "4i", 0.1464, 0, 0.557]]}}, "notes_on_the_results": {"notes": ["Through its 1 Te and 3 Se, Pb shares edges with 2 Pb, and corners with 3 Pb (Pb–Se/Te–Pb 96 to 180°). That count leaves out K.", "Another structure of this formula, one from our own calculations in space group Fdd2, lies 122 meV per atom below the crystal. That structure has a formation energy of −0.919 eV per atom and 32.2 Å³ per atom, and is listed with 14 atoms in its primitive cell. On its own mesh of k-points, that structure's gap is 1.9 eV in r²SCAN+rVV10.", "No moments survive from a start with parallel spins.", "The band gap is indirect, from a point near k = (1, 0.11, 0) to the zone-boundary point k = (0, 0, 0.5). The least direct gap lies at the zone-boundary point k = (0, 0, 0.5). Here k is in the reciprocal axes of the conventional cell."], "on_the_method": {"known_error": "On compounds with a large volume per atom in our tests, it missed measured formation enthalpies by 0.06 eV per atom and volumes by 1.7% on average. Its competing phases and elements may have used any of our builds. Put on one zero, their energies agreed within 0.13 meV per atom in nine of ten, but about one magnetic run in fifty ended in another state."}}, "run_times": {"relaxation_and_ground_state": ["The learned potential PET-MAD, first guess at the structure, which DFT may not use (7 atoms): 13 s on 4 vCPUs (Intel Xeon).", "r²SCAN+rVV10 single point, 2 runs (7 atoms): 3 s (24 k-points) and 6 s (36 k-points, spin-polarised) on 4 vCPUs (AMD EPYC).", "r²SCAN+rVV10 relaxation (7 atoms, 36 k-points, 9 steps): 12 s on 4 vCPUs (AMD EPYC).", "r²SCAN+rVV10 relaxation (7 atoms, 200 k-points, 5 steps): 8 s on 16 vCPUs (AMD EPYC).", "r²SCAN+rVV10 single point with band energies (7 atoms, 36 k-points, bands at 86 k-points): 4 s on 16 vCPUs (AMD EPYC).", "r²SCAN+rVV10 single point with band energies, 3 runs (7 atoms, 36 k-points): from 6 s (bands at 22 k-points) to 6 s (bands at 15 k-points) on 4 vCPUs (AMD EPYC), summing to 18 s.", "r²SCAN+rVV10+SOC single point with band energies, 2 runs (7 atoms, 24 k-points): 6 s (bands at 11 k-points) and 6 s (with a search for the band edges over many further k-points) on 16 vCPUs (AMD EPYC).", "Together these used 9.9 vCPU-minutes."]}}